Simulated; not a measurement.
{"formula": "C14H10F6N2", "space_group": "P-1", "property": "electric field gradients and quadrupole couplings", "method": {"name": "r²SCAN+rVV10", "program": "dft", "known_error": "In our tests on 74 crystals, 83 quadrupole couplings of various elements lay typically 10% from the measured ones, and within 25% four times in five, though small ones can be far off."}, "notes": ["The gradients are for atoms at rest. Vzz is the tensor's principal value of largest size. A coupling is the size of eQVzz/h, for the isotope's tabulated quadrupole moment Q (Stone, IAEA, INDC(NDS)-0833, 2021). A site's number counts its element's sites in the structure's order.", "Our tests had no ²H, and no ¹⁴N in a molecule. Where water or a CH₃, NH₃ or NH₄ group turns, a measured coupling is an average, and can be far smaller.", "The remaining notes are on the crystal's structure and ground state.", "In a crystal of molecules, the gap in r²SCAN+rVV10 was typically 35 to 45% narrower than by G₀W₀ in our tests."], "caution": "Some of these results are doubtful; see the notes after them.", "structure": {"cell": {"a": 6.441, "b": 9.035, "c": 11.93, "alpha": 84.59, "beta": 78.91, "gamma": 72.32}, "sites": [["C", "2i", 0.0113, 0.4933, 0.3613], ["C", "2i", 0.027, 0.3629, 0.1506], ["C", "2i", 0.0678, 0.2027, 0.4142], ["C", "2i", 0.0645, 0.1357, 0.3001], ["C", "2i", 0.1039, 0.8928, 0.1301], ["C", "2i", 0.1637, 0.3372, 0.3468], ["C", "2i", 0.1748, 0.2579, 0.2308], ["C", "2i", 0.2036, 0.9677, 0.3041], ["C", "2i", 0.2283, 0.0753, 0.4692], ["C", "2i", 0.2282, 0.8605, 0.2276], ["C", "2i", 0.3005, 0.9473, 0.4069], ["C", "2i", 0.3711, 0.3417, 0.3756], ["C", "2i", 0.3879, 0.7014, 0.2311], ["C", "2i", 0.4109, 0.1946, 0.1647], ["H", "2i", 0.0033, 0.1829, 0.8604], ["H", "2i", 0.0997, 0.8469, 0.7193], ["H", "2i", 0.0903, 0.7465, 0.5315], ["H", "2i", 0.002, 0.0127, 0.1232], ["H", "2i", 0.2175, 0.8648, 0.049], ["H", "2i", 0.2719, 0.0874, 0.5502], ["H", "2i", 0.3146, 0.6142, 0.2122], ["H", "2i", 0.4133, 0.8391, 0.432], ["H", "2i", 0.4486, 0.6684, 0.3116], ["H", "2i", 0.4683, 0.3051, 0.8366], ["N", "2i", 0.1076, 0.383, 0.6239], ["N", "2i", 0.4689, 0.6541, 0.5968], ["F", "2i", 0.024, 0.2839, 0.0616], ["F", "2i", 0.0941, 0.4873, 0.1093], ["F", "2i", 0.1818, 0.5847, 0.7955], ["F", "2i", 0.4162, 0.1097, 0.0778], ["F", "2i", 0.4505, 0.8955, 0.769], ["F", "2i", 0.4958, 0.3111, 0.1212]], "relaxed_in": "r²SCAN+rVV10", "starting_structure": "a measured one from the Crystallography Open Database"}, "values": {"sites": {"C1": {"Vzz_1e21_V_per_m2": -2.98, "asymmetry": 0.03}, "C2": {"Vzz_1e21_V_per_m2": -3.52, "asymmetry": 0.02}, "C3": {"Vzz_1e21_V_per_m2": 2.73, "asymmetry": 0.57}, "C4": {"Vzz_1e21_V_per_m2": 1.98, "asymmetry": 0.63}, "C5": {"Vzz_1e21_V_per_m2": 0.53, "asymmetry": 0.59}, "C6": {"Vzz_1e21_V_per_m2": -1.68, "asymmetry": 0.25}, "C7": {"Vzz_1e21_V_per_m2": 1.32, "asymmetry": 0.96}, "C8": {"Vzz_1e21_V_per_m2": -1.69, "asymmetry": 0.27}, "C9": {"Vzz_1e21_V_per_m2": -2.12, "asymmetry": 0.94}, "C10": {"Vzz_1e21_V_per_m2": 2.87, "asymmetry": 0.39}, "C11": {"Vzz_1e21_V_per_m2": 3.44, "asymmetry": 0.34}, "C12": {"Vzz_1e21_V_per_m2": -2.93, "asymmetry": 0.07}, "C13": {"Vzz_1e21_V_per_m2": 0.57, "asymmetry": 0.91}, "C14": {"Vzz_1e21_V_per_m2": -3.5, "asymmetry": 0.03}, "H1": {"Vzz_1e21_V_per_m2": 2.75, "asymmetry": 0.03, "isotope": "2H", "quadrupole_coupling_size_MHz": 0.19, "highest_NQR_line_MHz": 0.144}, "H2": {"Vzz_1e21_V_per_m2": 2.74, "asymmetry": 0.04, "isotope": "2H", "quadrupole_coupling_size_MHz": 0.189, "highest_NQR_line_MHz": 0.144}, "H3": {"Vzz_1e21_V_per_m2": 2.72, "asymmetry": 0.05, "isotope": "2H", "quadrupole_coupling_size_MHz": 0.188, "highest_NQR_line_MHz": 0.143}, "H4": {"Vzz_1e21_V_per_m2": 2.87, "asymmetry": 0.04, "isotope": "2H", "quadrupole_coupling_size_MHz": 0.198, "highest_NQR_line_MHz": 0.151}, "H5": {"Vzz_1e21_V_per_m2": 2.8, "asymmetry": 0.03, "isotope": "2H", "quadrupole_coupling_size_MHz": 0.194, "highest_NQR_line_MHz": 0.147}, "H6": {"Vzz_1e21_V_per_m2": 2.93, "asymmetry": 0.04, "isotope": "2H", "quadrupole_coupling_size_MHz": 0.203, "highest_NQR_line_MHz": 0.154}, "H7": {"Vzz_1e21_V_per_m2": 2.82, "asymmetry": 0.03, "isotope": "2H", "quadrupole_coupling_size_MHz": 0.195, "highest_NQR_line_MHz": 0.148}, "H8": {"Vzz_1e21_V_per_m2": 2.86, "asymmetry": 0.04, "isotope": "2H", "quadrupole_coupling_size_MHz": 0.197, "highest_NQR_line_MHz": 0.15}, "H9": {"Vzz_1e21_V_per_m2": 2.82, "asymmetry": 0.04, "isotope": "2H", "quadrupole_coupling_size_MHz": 0.195, "highest_NQR_line_MHz": 0.148}, "H10": {"Vzz_1e21_V_per_m2": 2.76, "asymmetry": 0.03, "isotope": "2H", "quadrupole_coupling_size_MHz": 0.191, "highest_NQR_line_MHz": 0.144}, "N1": {"Vzz_1e21_V_per_m2": -8.39, "asymmetry": 0.06, "Vzz_axis": "towards a neighbouring C", "isotope": "14N", "quadrupole_coupling_size_MHz": 4.15, "highest_NQR_line_MHz": 3.17}, "N2": {"Vzz_1e21_V_per_m2": -8.4, "asymmetry": 0.05, "Vzz_axis": "towards a neighbouring C", "isotope": "14N", "quadrupole_coupling_size_MHz": 4.15, "highest_NQR_line_MHz": 3.16}, "F1": {"Vzz_1e21_V_per_m2": 27.6, "asymmetry": 0.05}, "F2": {"Vzz_1e21_V_per_m2": 27.5, "asymmetry": 0.05}, "F3": {"Vzz_1e21_V_per_m2": 27.5, "asymmetry": 0.01}, "F4": {"Vzz_1e21_V_per_m2": 27.6, "asymmetry": 0.03}, "F5": {"Vzz_1e21_V_per_m2": 27.6, "asymmetry": 0.01}, "F6": {"Vzz_1e21_V_per_m2": 27.4, "asymmetry": 0.04}}}, "ground_state": {"method": "r²SCAN+rVV10", "program": "dft", "energy_above_hull_meV_per_atom": 393, "magnetic_order": "none"}, "notes_on_the_results": {"notes": ["By Löwdin's projections, N1's p orbital along the axis of Vzz holds 1.49 electrons, and the two across it 1.08 each on average; N2's p orbital along the axis of Vzz holds 1.49 electrons, and the two across it 1.08 each on average. These counts move charge from anions to cations, so they compare only between sites with like neighbours, and to about 0.03 electron. In our tests such counts followed large changes of a gradient, but not always those of about 10%.", "Where the asymmetry is near 1, Vzz's sign and axis say little.", "The remaining notes are on the crystal's structure and ground state.", "Its volume ends 9% smaller than in the measured structure from which it began. The calculation leaves out thermal and zero-point expansion."]}, "run_times": {"this_property": ["r²SCAN+rVV10 single point with electric field gradients (64 atoms, 72 k-points): 37 s on 16 vCPUs (Intel Xeon).", "r²SCAN+rVV10 single point (64 atoms, 72 k-points): 73 s on 16 vCPUs (Intel Xeon).", "Together these used 29 vCPU-minutes."]}}